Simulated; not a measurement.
{"formula": "GdBrF2", "space_group": "R-3m", "property": "one free layer's structure and bands, and the energy to peel it off the crystal", "method": {"name": "r²SCAN+rVV10, with HSE06 for the gap that is marked so", "program": "dft", "known_error": "Layers with moments or a Hubbard U are all but untested against measurement, and in our tests of r²SCAN+rVV10 on others its exfoliation energies lay within the wide scatter of measurements for three crystals and 35% under the one measurement for a fourth, the gaps of 11 monolayers were on average a fifth narrower than tunnelling spectra give on a substrate (which itself narrows them), and the ionisation energies of three dichalcogenides were within 0.15 eV of the usual values on a substrate, so that with the narrow gaps their affinities came out 0.4 to 0.6 eV too large, while wide-gap BN's ionisation energy was 1.5 eV too small. Those tests were all without HSE06."}, "notes": ["The layer's values leave out spin–orbit coupling.", "The free layer keeps the order of spins that it has within the crystal, and no other was tried.", "The shortest contact between the crystal's layers is Br–Br.", "The layer was relaxed with about 14 Å of vacuum between its images, keeping its symmetry, and wasn't tested for distortions or unstable vibrations. Its cell is converged to about 0.3% by its stress, with any steps made between relaxations in fixed cells.", "The space group and the ground state are the bulk crystal's, as are the sizes of the errors in the later notes, though their warnings about the method hold for the layer too.", "The remaining notes are on the crystal's structure and ground state.", "The gap of a halide in r²SCAN+rVV10 is typically 25 to 35% too narrow, by our tests.", "r²SCAN+rVV10 can choose the wrong magnetic order, or give one to a crystal that really has none."], "caution": "Some of these results are doubtful; see the notes after them.", "values": {"exfoliation_energy_meV_per_Å2": 13.2, "exfoliation_energy_meV_per_atom": 23, "layer_band_gap_eV": 3.63, "layer_gap_is_direct": null, "layer_least_direct_gap_within_one_spin_eV": 3.73, "layer_least_direct_gap_at": "Γ", "layer_band_gap_hse06_eV": 6.17, "layer_ionisation_energy_eV": 8.03, "layer_electron_affinity_eV": 4.4, "layer_magnetic_order": "ferromagnetic", "layer_net_moment_μB_per_formula_unit": 7.0, "layer_thickness_between_outermost_nuclei_Å": 7.33, "layer_strain_when_freed_percent": 0.0, "layer_spacing_in_the_crystal_Å": 10.46, "shortest_contact_between_layers_Å": 3.89}, "structure": {"free_layer": {"layer_group_in_its_standard_setting": "p-3m1", "cell": {"a": 3.989, "b": 3.989, "gamma": 120.0}, "columns": ["element", "x", "y", "height_Å", "moment_within_its_sphere_μB"], "atoms": [["Gd", 0.6667, 0.3333, -1.701, 6.88], ["Gd", 0.3333, 0.6667, 1.701, 6.88], ["Br", 0.3333, 0.6667, -3.665, -0.02], ["Br", 0.6667, 0.3333, 3.665, -0.02], ["F", 0.0, 0.0, -1.535, 0.0], ["F", 0.3333, 0.6667, -0.594, -0.01], ["F", 0.6667, 0.3333, 0.594, -0.01], ["F", 0.0, 0.0, 1.535, 0.0]], "relaxed_in": "r²SCAN+rVV10"}, "bulk_crystal": {"cell": {"a": 3.989, "c": 31.385}, "sites": [["Gd", "6c", 0, 0, 0.1125], ["Br", "6c", 0, 0, 0.2833], ["F", "6c", 0, 0, 0.1856], ["F", "6c", 0, 0, 0.4511]], "relaxed_in": "r²SCAN+rVV10", "starting_structure": "a calculated one, made by putting other elements into a structure from the Materials Project or the Crystallography Open Database and relaxing it with the learned potential PET-OMat"}}, "ground_state": {"method": "r²SCAN+rVV10", "program": "dft", "energy_above_hull_meV_per_atom": 0, "magnetic_order": "ferromagnetic", "kind_of_order_is_decided_in_this_method": false}, "notes_on_the_results": {"notes": ["The layer's gap comes out indirect, with its valence top at Γ and its conduction bottom at K, but by under 0.1 eV, too little for the method to settle.", "In HSE06, by the DFT code, at the same positions and without spin–orbit coupling, the layer's gap is 6.17 eV. The crystal's gap in HSE06 is 6.09 eV.", "The remaining notes are on the crystal's structure and ground state.", "The magnetic order is undecided, since the lowest states are too close to rank with confidence."]}, "run_times": {"this_property": ["r²SCAN+rVV10 single point, 5 runs (8 atoms, spin-polarised): from 10 s to 19 s (both of those: 108 k-points) on 4 vCPUs (AMD EPYC), summing to 75 s.", "r²SCAN+rVV10 single point (8 atoms, 108 k-points, spin-polarised): 9 s on 16 vCPUs (AMD EPYC).", "r²SCAN+rVV10 relaxation in a fixed cell (8 atoms, 36 k-points, spin-polarised, cell with vacuum, 3 steps): 9 s on 16 vCPUs (AMD EPYC).", "r²SCAN+rVV10 single point with band energies, 2 runs (8 atoms, 36 k-points, spin-polarised, cell with vacuum): 6 s (bands at 27 k-points) and 13 s (bands at 51 k-points) on 16 vCPUs (AMD EPYC).", "HSE06 single point with band energies, 2 runs (8 atoms, bands at 2 k-points, spin-polarised): 19 s (49 k-points) and 25 s (25 k-points, cell with vacuum) on 16 vCPUs (AMD EPYC).", "Together these used 27 vCPU-minutes."]}}